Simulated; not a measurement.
{"formula": "Cd2BiI", "space_group": "I-42d", "property": "relaxed structure and formation energy", "method": {"name": "r²SCAN+rVV10", "program": "our DFT code"}, "notes": ["A learned potential took the relaxation's first steps, and DFT finished it. No distortion of lower symmetry was looked for, except any that an order of spins or orbitals brings, so the crystal may be unstable against one.", "The hull is built from a list of measured and predicted phases of these elements, in the same method. Most of those were relaxed by a learned potential and then loosely by DFT, which in a few left the potential's cell as it was.", "Without spin–orbit coupling, which lowers free atoms of Tl, Pb, Bi and Po, the cohesive energy is too high.", "The formation energy is relative to hcp Cd, rhombohedral Bi and solid I₂.", "Our list of phases has no other structure of this formula, so none was compared.", "Without spin–orbit coupling, the gap in r²SCAN+rVV10 of a compound of Pb, Bi or Po can be far wider than the real one, as it is in PbTe and Bi₂Te₃.", "With spin–orbit coupling a gap in r²SCAN+rVV10 is usually too narrow, so it needn't be nearer the real one than the gap without."], "caution": "Some of these results are doubtful; see the notes after them.", "structure": {"cell": {"a": 6.676, "c": 13.924}, "sites": [["Cd", "8d", 0.2139, 0.25, 0.125], ["Bi", "4a", 0, 0, 0], ["I", "4b", 0, 0, 0.5]], "relaxed_in": "r²SCAN+rVV10", "before_relaxation": {"source": "a calculated one from the Alexandria database", "space_group": "I-42d", "cell": {"a": 6.852, "c": 14.126}, "sites": [["Cd", "8d", 0.2126, 0.25, 0.125], ["Bi", "4a", 0, 0, 0], ["I", "4b", 0, 0, 0.5]]}}, "values": {"formation_energy_eV_per_atom": -0.164, "energy_above_hull_meV_per_atom": 102, "cohesive_energy_eV_per_atom": 1.83, "band_gap_eV": 0.28, "gap_is_direct": false, "least_direct_gap_eV": 0.31, "density_g_per_cm3": 6.0, "volume_Å3_per_atom": 38.78, "magnetic_order": "none", "formation_energy_with_spin_orbit_eV_per_atom": -0.145, "band_gap_with_spin_orbit_eV": 0.0, "states_at_fermi_level_with_spin_orbit_per_eV_per_atom": null, "dimensions_of_bonding": 3, "is_polar": false, "nearest_neighbours_Å": {"Cd–Bi": 2.8, "Cd–I": 3.08}, "neighbours": {"Cd": "2 Bi at 2.80 Å and 2 I at 3.08 Å [CdBi₂I₂ tetrahedron, angles 103 to 119°]", "Bi": "4 Cd at 2.80 Å [tetrahedron, angles 103 to 113°]", "I": "4 Cd at 3.08 Å [ICd₄ tetrahedron]"}, "lowest_mixture_of_other_formulas": [{"formula": "CdI2", "space_group": "P6_3mc", "share_of_atoms": 0.375, "formation_energy_eV_per_atom": -0.71, "structure_is_from": "the Materials Project"}, {"formula": "Cd", "share_of_atoms": 0.375}, {"formula": "Bi", "share_of_atoms": 0.25}], "energy_above_that_mixture_meV_per_atom": 102}, "notes_on_the_results": {"notes": ["The values with spin–orbit coupling rest on a further run, with no atom moved. All the others leave it out. In our tests on six compounds, our DFT code and VASP differed by 0.01 eV per atom on average in the coupling's effect on the formation energy. Its states at the Fermi level have no value with spin–orbit coupling, since the mesh of k-points doesn't resolve so few.", "With a gap as narrow as this crystal's, r²SCAN+rVV10 can put the wrong valley lowest, as it does in Ge.", "No moments survive from a start with parallel spins.", "The band gap is indirect, from a point near k = (0.33, 0.33, 0) to Γ. The least direct gap lies at Γ. Here k is in the reciprocal axes of the conventional cell.", "With spin–orbit coupling any gap is at most 0.02 eV."], "on_the_method": {"known_error": "On compounds with a large volume per atom in our tests, it missed measured formation enthalpies by 0.06 eV per atom and volumes by 1.7% on average. Its competing phases and elements may have used any of our builds. Put on one zero, their energies agreed within 0.13 meV per atom in nine of ten, but about one magnetic run in fifty ended in another state."}}, "run_times": {"relaxation_and_ground_state": ["The learned potential PET-MAD, first guess at the structure, which DFT may not use (8 atoms): 9 s on 4 vCPUs (AMD EPYC).", "Our DFT code, r²SCAN+rVV10 single point, 5 runs (8 atoms): from 10 s (36 k-points, light settings) to 20 s (128 k-points) on 4 vCPUs (Intel Xeon), summing to 77 s.", "Our DFT code, r²SCAN+rVV10 relaxation (8 atoms, 75 k-points, 5 steps): 41 s on 4 vCPUs (Intel Xeon).", "Our DFT code, r²SCAN+rVV10 relaxation (8 atoms, 147 k-points, 3 steps): 12 s on 16 vCPUs (Intel Xeon).", "Our DFT code, r²SCAN+rVV10 single point with band energies (8 atoms, 75 k-points, bands at 62 k-points): 32 s on 16 vCPUs (Intel Xeon).", "Our DFT code, r²SCAN+rVV10 single point with band energies (8 atoms, 75 k-points, bands at 12 k-points): 8 s on 4 vCPUs (AMD EPYC).", "Our DFT code, r²SCAN+rVV10+SOC single point with band energies (8 atoms, 36 k-points, bands at 7 k-points): 20 s on 16 vCPUs (Intel Xeon).", "Our DFT code, r²SCAN+rVV10+SOC single point with density of states (8 atoms, 75 k-points, 600-point k-mesh for the density of states): 2.1 min on 16 vCPUs (Intel Xeon).", "Together these used 60 vCPU-minutes."]}}